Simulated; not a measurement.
{"formula": "YCuSnTe3", "space_group": "P2_1/m", "property": "band gap", "method": {"name": "HSE06, without phonons or spin–orbit coupling, but for the values that name the coupling", "program": "dft", "known_error": "In our tests on 80 compounds of Cu or Ag, HSE06 missed the measured gap by 0.35 eV on average, and was usually too narrow."}, "notes": ["HSE06's band edges were sought on its k-mesh, at points where the ground state's bands lie at or near their edges, and where its own levels pointed to a narrower gap. So a place that symmetry doesn't fix is usually taken from those bands, and is only rough.", "The change that spin–orbit coupling makes to the gap is from HSE06 made self-consistent with it.", "Coordinates of k are in the reciprocal axes of the conventional cell."], "values": {"band_gap_eV": 1.11, "gap_type": "indirect", "valence_top_at": "near k = (0.36, 0.06, −0.48)", "conduction_bottom_at": "zone-boundary point k = (0, 0.5, 0)", "least_direct_gap_eV": 1.4, "least_direct_gap_at": "near k = (0.02, 0, 0.18)", "band_gap_with_spin_orbit_eV": 0.99, "least_direct_gap_with_spin_orbit_eV": 1.35}, "structure": {"cell": {"a": 8.991, "b": 4.229, "c": 9.496, "beta": 104.17}, "sites": [["Y", "2e", 0.1744, 0.25, 0.169], ["Cu", "2e", 0.5739, 0.25, 0.5733], ["Sn", "2e", 0.684, 0.25, 0.2384], ["Te", "2e", 0.0722, 0.25, 0.8327], ["Te", "2e", 0.2722, 0.25, 0.4954], ["Te", "2e", 0.5921, 0.25, 0.8628]], "relaxed_in": "r²SCAN+rVV10", "starting_structure": "a calculated one from the Alexandria database"}, "ground_state": {"method": "r²SCAN+rVV10", "program": "dft", "energy_above_hull_meV_per_atom": 63, "band_gap_eV": 0.71, "band_gap_with_spin_orbit_eV": 0.63, "magnetic_order": "none"}, "run_times": {"this_property": ["HSE06 single point with band energies, 2 runs (12 atoms): 24 s (12 k-points, bands at 2 k-points) and 34 s (48 k-points, bands at 8 k-points) on 16 vCPUs.", "HSE06 single point (12 atoms, 48 k-points): 41 s on 16 vCPUs (Intel Xeon).", "HSE06+SOC single point with band energies (12 atoms, 12 k-points, bands at 2 k-points): 1.9 min on 32 vCPUs (Intel Xeon).", "Together these used 87 vCPU-minutes."]}}